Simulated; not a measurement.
{"formula": "Sc2MnPd", "space_group": "P4/mmm", "property": "orbital make-up of the electronic states", "method": {"name": "r²SCAN, with Löwdin's projections of the states", "program": "our DFT code", "known_error": "In our tests on 61 crystals, our DFT code and VASP agreed within 0.05 eV on a centre and 1 point on a share nine times in ten, but another choice of orbitals often changes a share by 10 to 60% of itself, and typically moves a centre by 0.1 eV, or by 0.3 for an early metal's d and 0.7 for a metal's p."}, "notes": ["Our DFT code projects the states on free atoms' orbitals, made orthogonal by Löwdin's method, and our own script averages over energy, so counts and shares are approximate.", "A shell's centre is the mean energy of the middle 80% of its filled states, over all its element's atoms, and its marks are the means around their 10% and 90% points. Its count includes its share of the bonds, so a formally empty shell has one too.", "Energies are from the Fermi level, and states are counted down to −12 eV, or −17 for Sc 3d. A shell may have gaps between its marks, so its centre is a mean and needn't be a level. Weight in a distant band can pull a mark far out, and the centre too.", "Densities of states are of both spins, and are converged to about 5%, except beside narrow peaks and in dips. Those at the Fermi level are averaged over about 0.1 eV, so beside a steep edge they take in its tail.", "The rest of the states lies in shells that aren't named, such as most elements' outer s, or in no orbital, as between the atoms. Most metals' empty p shells aren't projected on, so their neighbours' counts and shares take in part of that weight.", "The d shell of Sc is wide enough to take in part of the neighbours' states, so its weight in the filled states and at the Fermi level can be too high.", "The remaining notes are on the crystal's structure and ground state.", "r²SCAN can give a metal moments that are too large, or that the real one lacks, and can choose the wrong order."], "values": {"filled_shells": {"Sc 3d": {"electrons_per_atom": 1.9, "centre_eV": -1.9, "lower_mark_eV": -4.1, "upper_mark_eV": -0.3}, "Mn 3d": {"electrons_per_atom": 5.5, "centre_eV": -3.09, "lower_mark_eV": -3.9, "upper_mark_eV": -1.2}, "Pd 4d": {"electrons_per_atom": 9.3, "centre_eV": -3.66, "lower_mark_eV": -4.4, "upper_mark_eV": -2.6}}, "states_at_the_fermi_level_per_eV_per_atom": 0.81, "mean_states_per_eV_per_atom_in_ranges_from_the_fermi_level": {"−1.5 to 0 eV": 0.69, "−0.3 to 0 eV": 0.72, "0 to 0.3 eV": 1.02, "0 to 1.5 eV": 1.17}, "shares_at_the_fermi_level_percent": {"Sc 3d": 49, "Mn 3d": 21, "Pd 4d": 5, "the rest": 25}, "states_at_the_fermi_level_per_eV_per_atom_of_its_element": {"Sc 3d": 0.8, "Mn 3d": 0.67, "Pd 4d": 0.15}}, "structure": {"cell": {"a": 3.371, "c": 6.494}, "sites": [["Sc", "2g", 0, 0, 0.2539], ["Mn", "1c", 0.5, 0.5, 0], ["Pd", "1d", 0.5, 0.5, 0.5]], "relaxed_in": "r²SCAN", "starting_structure": "a calculated one from the Alexandria database"}, "ground_state": {"method": "r²SCAN", "program": "our DFT code", "energy_above_hull_meV_per_atom": 50, "magnetic_order": "ferromagnetic"}, "notes_on_the_results": {"notes": ["Within 1.5 eV of the Fermi level the density of states, per eV and atom and averaged over about 0.1 eV, is highest (1.51) at +1.15 eV. Within 1.5 eV of the Fermi level it is lowest (0.48) at −0.55 eV."]}, "run_times": {"this_property": ["Our DFT code, r²SCAN single point with density of states (4 atoms, 726 k-points, 3,610-point k-mesh for the density of states, spin-polarised): 61 s on 4 vCPUs (Intel Xeon).", "Our DFT code, r²SCAN single point with density of states (4 atoms, 2,304 k-points, 3,610-point k-mesh for the density of states, spin-polarised): 38 s on 16 vCPUs (Intel Xeon).", "Together these used 14 vCPU-minutes."]}}